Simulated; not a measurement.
{"formula": "Mg14AgAl", "space_group": "P4/mmm", "property": "relaxed structure and formation energy", "method": {"name": "r²SCAN", "program": "dft", "known_error": "On alloys and other crystals with few anions or none in our tests, it missed measured formation enthalpies by 0.05 eV per atom and volumes by 1.5% on average. Its competing phases and elements may have used any of our builds. Put on one zero, their energies agreed within 0.13 meV per atom in nine of ten, but about one magnetic run in fifty ended in another state."}, "notes": ["A learned potential took the relaxation's first steps, and DFT finished it. No distortion of lower symmetry was looked for, except any that an order of spins or orbitals brings, so the crystal may be unstable against one.", "The hull is built from a list of measured and predicted phases of these elements, in the same method. Most of those were relaxed by a learned potential and then loosely by DFT, which in a few left the potential's cell as it was.", "In our tests the cohesive energies of 22 transition metals missed by 0.4 eV per atom on average, and a compound carries its elements' errors in proportion.", "The states at the Fermi level are averaged over about 0.1 eV.", "A label such as Mg1 counts that element's sites, in the structure's order.", "The formation energy is relative to hcp Mg, fcc Ag and fcc Al.", "Our list of phases has no other structure of this formula, so none was compared."], "structure": {"cell": {"a": 6.331, "c": 8.563}, "sites": [["Mg", "1a", 0, 0, 0], ["Mg", "1c", 0.5, 0.5, 0], ["Mg", "2e", 0, 0.5, 0.5], ["Mg", "2f", 0, 0.5, 0], ["Mg", "8r", 0.2486, 0.2486, 0.2639], ["Ag", "1b", 0, 0, 0.5], ["Al", "1d", 0.5, 0.5, 0.5]], "relaxed_in": "r²SCAN", "before_relaxation": {"source": "a calculated one from the Alexandria database", "space_group": "P4/mmm", "cell": {"a": 6.418, "c": 8.501}, "sites": [["Mg", "1a", 0, 0, 0], ["Mg", "1c", 0.5, 0.5, 0], ["Mg", "2e", 0, 0.5, 0.5], ["Mg", "2f", 0, 0.5, 0], ["Mg", "8r", 0.2485, 0.2485, 0.2623], ["Ag", "1b", 0, 0, 0.5], ["Al", "1d", 0.5, 0.5, 0.5]]}}, "values": {"formation_energy_eV_per_atom": -0.001, "energy_above_hull_meV_per_atom": 36, "cohesive_energy_eV_per_atom": 1.9, "band_gap_eV": 0.0, "states_at_fermi_level_per_eV_per_atom": 0.37, "unenhanced_sommerfeld_coefficient_mJ_per_K2_per_mol_of_atoms": 0.88, "density_g_per_cm3": 2.3, "volume_Å3_per_atom": 21.45, "magnetic_order": "none", "dimensions_of_bonding": 3, "is_polar": false, "nearest_neighbours_Å": {"Mg–Ag": 3.01, "Mg–Mg": 3.02, "Mg–Al": 3.03}, "neighbours": {"Mg1, Mg2 and Mg4": "12 Mg at 3.17 to 3.19 Å [cuboctahedron]", "Mg3": "8 Mg at 3.02 Å, 2 Ag at 3.17 Å and 2 Al at 3.17 Å [cuboctahedron]", "Mg5": "1 Ag at 3.01 Å, 10 Mg at 3.02 to 3.19 Å and 1 Al at 3.03 Å [cuboctahedron]", "Ag": "12 Mg (8 at 3.01 and 4 at 3.17 Å) [cuboctahedron]", "Al": "12 Mg (8 at 3.03 and 4 at 3.17 Å) [cuboctahedron]"}, "lowest_mixture_of_other_formulas": [{"formula": "Mg", "share_of_atoms": 0.549}, {"formula": "Mg26Ag7", "space_group": "Fm-3", "share_of_atoms": 0.295, "formation_energy_eV_per_atom": -0.117, "structure_is_from": "the Materials Project"}, {"formula": "Mg3Al2", "space_group": "P4_132", "share_of_atoms": 0.156, "formation_energy_eV_per_atom": -0.018, "structure_is_from": "OQMD"}], "energy_above_that_mixture_meV_per_atom": 36}, "notes_on_the_results": {"notes": ["The relaxed crystal is itself among the listed phases, one from Alexandria.", "No moments survive from a start with parallel spins."]}, "run_times": {"relaxation_and_ground_state": ["The learned potential PET-MAD, first guess at the structure, which DFT may not use (16 atoms): 12 s on 4 vCPUs (Intel Xeon).", "r²SCAN single point, 3 runs (16 atoms): from 15 s (36 k-points, spin-polarised) to 71 s (640 k-points) on 4 vCPUs, summing to 1.8 min.", "r²SCAN single point (16 atoms, 96 k-points, light settings): 4 s on 16 vCPUs (AMD EPYC).", "r²SCAN relaxation (16 atoms, 108 k-points, 7 steps): 14 s on 16 vCPUs (AMD EPYC).", "r²SCAN single point with band energies (16 atoms, 150 k-points, bands at 88 k-points): 42 s on 4 vCPUs (Intel Xeon 6975P-C).", "Together these used 16 vCPU-minutes."]}}